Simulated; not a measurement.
{"formula": "YRuPO", "space_group": "P4/nmm", "property": "relaxed structure and formation energy", "method": {"name": "r²SCAN", "program": "dft", "known_error": "On compounds other than oxides and halides in our tests, it missed measured formation enthalpies by 0.06 eV per atom and volumes by 1.6% on average. Its competing phases and elements may have used any of our builds. Put on one zero, their energies agreed within 0.13 meV per atom in nine of ten, but about one magnetic run in fifty ended in another state."}, "notes": ["A learned potential took the relaxation's first steps, and DFT finished it. No distortion of lower symmetry was looked for, except any that an order of spins or orbitals brings, so the crystal may be unstable against one.", "The hull is built from a list of measured and predicted phases of these elements, in the same method. Most of those were relaxed by a learned potential and then loosely by DFT, which in a few left the potential's cell as it was.", "In our tests the cohesive energies of 22 transition metals missed by 0.4 eV per atom on average, and a compound carries its elements' errors in proportion.", "The states at the Fermi level are averaged over about 0.1 eV.", "Our list of phases has no other structure of this formula, so none was compared."], "structure": {"origin_choice": 2, "cell": {"a": 3.964, "c": 7.936}, "sites": [["Y", "2c", 0.25, 0.25, 0.3663], ["Ru", "2a", 0.75, 0.25, 0], ["P", "2c", 0.25, 0.25, 0.8511], ["O", "2b", 0.75, 0.25, 0.5]], "relaxed_in": "r²SCAN", "before_relaxation": {"source": "a calculated one from the Alexandria database", "space_group": "P4/nmm", "origin_choice": 2, "cell": {"a": 4.001, "c": 7.934}, "sites": [["Y", "2c", 0.25, 0.25, 0.3651], ["Ru", "2a", 0.75, 0.25, 0], ["P", "2c", 0.25, 0.25, 0.8502], ["O", "2b", 0.75, 0.25, 0.5]]}}, "values": {"formation_energy_eV_per_atom": -2.237, "energy_above_hull_meV_per_atom": 0, "cohesive_energy_eV_per_atom": 6.4, "band_gap_eV": 0.0, "states_at_fermi_level_per_eV_per_atom": 0.31, "unenhanced_sommerfeld_coefficient_mJ_per_K2_per_mol_of_atoms": 0.72, "density_g_per_cm3": 6.31, "volume_Å3_per_atom": 15.59, "magnetic_order": "none", "dimensions_of_bonding": 3, "is_polar": false, "nearest_neighbours_Å": {"Y–O": 2.25, "Ru–P": 2.31}, "neighbours": {"Y": "4 O at 2.25 Å and 4 P at 3.29 Å [1 more P at 3.85 Å]", "Ru": "4 P at 2.31 Å and 4 Ru at 2.80 Å [RuP₄ tetrahedron, angles 105 to 118°]", "P": "4 Ru at 2.31 Å and 4 Y at 3.29 Å", "O": "4 Y at 2.25 Å"}, "shortest_distances_of_other_pairs_Å": {"Y–Y": 3.52, "Y–Ru": 3.52}, "lowest_mixture_of_other_formulas": [{"formula": "Y2O3", "space_group": "Ia-3", "share_of_atoms": 0.417, "formation_energy_eV_per_atom": -3.871, "structure_is_from": "the Materials Project"}, {"formula": "YRu2P2", "space_group": "I4/mmm", "share_of_atoms": 0.417, "formation_energy_eV_per_atom": -1.133, "structure_is_from": "the Materials Project"}, {"formula": "RuP", "space_group": "Pnma", "share_of_atoms": 0.167, "formation_energy_eV_per_atom": -0.631, "structure_is_from": "the Materials Project"}], "energy_above_that_mixture_meV_per_atom": -46}, "notes_on_the_results": {"notes": ["Through its 4 P and 4 O, Y shares faces with 4 Y, edges with 4 Y and 4 Ru, and corners with 4 Y and 8 Ru. Through its 4 P, Ru shares edges with 4 Y and 4 Ru, and corners with 8 Y and 4 Ru (Ru–P–Ru 118°).", "The formation energy is relative to hcp Y (ferromagnetic in r²SCAN, unlike the real metal; the moments lower that metal by about 40 meV per Y atom), hcp Ru, black P (measured enthalpies usually start from red P or else from white P, which lies higher) and O₂ molecules.", "The relaxed crystal is itself among the listed phases, one built by analogy with a form of CeRuPO.", "No lower state came from starting with parallel spins."]}, "run_times": {"relaxation_and_ground_state": ["The learned potential PET-MAD, first guess at the structure, which DFT may not use (8 atoms): 16 s on 4 vCPUs (AMD EPYC).", "r²SCAN single point, 5 runs (8 atoms): from 6 s (294 k-points, light settings) to 12 s (810 k-points) on 4 vCPUs (AMD EPYC), summing to 44 s.", "r²SCAN relaxation (8 atoms, 294 k-points, 6 steps): 17 s on 4 vCPUs (AMD EPYC).", "r²SCAN relaxation (8 atoms, 810 k-points, 6 steps): 11 s on 16 vCPUs (AMD EPYC).", "r²SCAN single point with band energies (8 atoms, 384 k-points, bands at 178 k-points): 15 s on 4 vCPUs (AMD EPYC).", "Together these used 9.1 vCPU-minutes."]}}